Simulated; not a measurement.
{"formula": "Zr2TiIr9", "space_group": "P4/mmm", "property": "relaxed structure and formation energy", "method": {"name": "r²SCAN", "program": "dft", "known_error": "On alloys and other crystals with few anions or none in our tests, it missed measured formation enthalpies by 0.05 eV per atom and volumes by 1.5% on average. Its competing phases and elements may have used any of our builds. Put on one zero, their energies agreed within 0.13 meV per atom in nine of ten, but about one magnetic run in fifty ended in another state."}, "notes": ["A learned potential took the relaxation's first steps, and DFT finished it. No distortion of lower symmetry was looked for, except any that an order of spins or orbitals brings, so the crystal may be unstable against one.", "The values with spin–orbit coupling rest on a further run, with no atom moved. All the others leave it out.", "The hull is built from a list of measured and predicted phases of these elements, in the same method. Most of those were relaxed by a learned potential and then loosely by DFT, which in a few left the potential's cell as it was.", "In our tests the cohesive energies of 22 transition metals missed by 0.4 eV per atom on average, and a compound carries its elements' errors in proportion.", "The states at the Fermi level are averaged over about 0.1 eV.", "A label such as Ir1 counts that element's sites, in the structure's order.", "The formation energy is relative to ω-Zr (lower in r²SCAN than its usual form), ω-Ti (lower in r²SCAN than its usual form) and fcc Ir.", "Our list of phases has no other structure of this formula, so none was compared."], "structure": {"cell": {"a": 3.923, "c": 11.754}, "sites": [["Zr", "2g", 0, 0, 0.3306], ["Ti", "1a", 0, 0, 0], ["Ir", "1c", 0.5, 0.5, 0], ["Ir", "2e", 0, 0.5, 0.5], ["Ir", "2h", 0.5, 0.5, 0.3308], ["Ir", "4i", 0, 0.5, 0.1593]], "relaxed_in": "r²SCAN", "before_relaxation": {"source": "a calculated one from the Alexandria database", "space_group": "P4/mmm", "cell": {"a": 3.95, "c": 11.837}, "sites": [["Zr", "2g", 0, 0, 0.3304], ["Ti", "1a", 0, 0, 0], ["Ir", "1c", 0.5, 0.5, 0], ["Ir", "2e", 0, 0.5, 0.5], ["Ir", "2h", 0.5, 0.5, 0.3309], ["Ir", "4i", 0, 0.5, 0.1591]]}}, "values": {"formation_energy_eV_per_atom": -0.788, "energy_above_hull_meV_per_atom": 7, "cohesive_energy_eV_per_atom": 7.47, "band_gap_eV": 0.0, "states_at_fermi_level_per_eV_per_atom": 0.68, "unenhanced_sommerfeld_coefficient_mJ_per_K2_per_mol_of_atoms": 1.59, "density_g_per_cm3": 17.99, "volume_Å3_per_atom": 15.07, "magnetic_order": "none", "formation_energy_with_spin_orbit_eV_per_atom": -0.78, "band_gap_with_spin_orbit_eV": 0.0, "states_at_fermi_level_with_spin_orbit_per_eV_per_atom": 0.68, "dimensions_of_bonding": 3, "is_polar": false, "nearest_neighbours_Å": {"Ir–Ir": 2.71, "Ti–Ir": 2.71, "Zr–Ir": 2.77}, "neighbours": {"Zr": "12 Ir (4 at 2.77, 4 at 2.79 and 4 at 2.81 Å) [cuboctahedron]", "Ti": "12 Ir (8 at 2.71 and 4 at 2.77 Å) [cuboctahedron]", "Ir1": "8 Ir at 2.71 Å and 4 Ti at 2.77 Å [cuboctahedron]", "Ir2": "8 Ir (4 at 2.77 and 4 at 2.79 Å) and 4 Zr at 2.79 Å [cuboctahedron]", "Ir3": "4 Zr at 2.77 Å and 8 Ir (4 at 2.79 and 4 at 2.81 Å) [cuboctahedron]", "Ir4": "2 Ti at 2.71 Å, 8 Ir (2 at 2.71, 4 at 2.77 and 2 at 2.81 Å) and 2 Zr at 2.81 Å [cuboctahedron]"}, "shortest_distances_of_other_pairs_Å": {"Zr–Ti": 3.89, "Zr–Zr": 3.92, "Ti–Ti": 3.92}, "lowest_mixture_of_other_formulas": [{"formula": "ZrIr3", "space_group": "Pm-3m", "share_of_atoms": 0.667, "formation_energy_eV_per_atom": -0.802, "structure_is_from": "the Materials Project"}, {"formula": "TiIr3", "space_group": "Pm-3m", "share_of_atoms": 0.333, "formation_energy_eV_per_atom": -0.782, "structure_is_from": "the Materials Project"}], "energy_above_that_mixture_meV_per_atom": 7}, "notes_on_the_results": {"notes": ["No lower state came from starting with parallel or opposed spins."]}, "run_times": {"relaxation_and_ground_state": ["The learned potential PET-MAD, first guess at the structure, which DFT may not use (12 atoms): 11 s on 4 vCPUs (AMD EPYC).", "r²SCAN single point, 13 runs (12 atoms): from 21 s (50 k-points, spin-polarised) to 51 s (243 k-points, spin-polarised, light settings) on 4 vCPUs (Intel Xeon), summing to 7.0 min.", "r²SCAN single point (12 atoms, 243 k-points, spin-polarised, light settings): 12 s on 16 vCPUs (AMD EPYC).", "r²SCAN relaxation, 2 runs (12 atoms, 4 steps): 5 s (196 k-points) and 8 s (486 k-points) on 16 vCPUs (AMD EPYC).", "r²SCAN single point with band energies (12 atoms, 256 k-points, bands at 126 k-points): 9 s on 16 vCPUs (AMD EPYC).", "r²SCAN single point with density of states (12 atoms, 128 k-points, 1,024-point k-mesh for the density of states): 11 s on 16 vCPUs (AMD EPYC).", "r²SCAN+SOC single point with density of states (12 atoms, 128 k-points, 1,024-point k-mesh for the density of states): 18 s on 16 vCPUs (AMD EPYC).", "Together these used 45 vCPU-minutes."]}}